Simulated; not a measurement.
{"formula": "InNb4O5F", "space_group": "P4/mmm", "property": "electric field gradients and quadrupole couplings", "method": {"name": "r²SCAN", "program": "dft", "known_error": "In our tests on 74 crystals, 83 quadrupole couplings of various elements lay typically 10% from the measured ones, and within 25% four times in five, though small ones can be far off."}, "notes": ["The gradients are for atoms at rest. Vzz is the tensor's principal value of largest size. A coupling is the size of eQVzz/h, for the isotope's tabulated quadrupole moment Q (Stone, IAEA, INDC(NDS)-0833, 2021). A site's number counts its element's sites in the structure's order.", "Spin–orbit coupling is left out, which can move the gradients at and beside In. In our tests it moved some heavy elements' by next to nothing, and Bi's in Bi₂Se₃ by over half."], "caution": "Some of these results are doubtful; see the notes after them.", "values": {"sites": {"In": {"Vzz_1e21_V_per_m2": -1.2, "asymmetry": 0.0, "Vzz_axis": "along c", "isotope": "115In", "quadrupole_coupling_size_MHz": 22.5, "highest_NQR_line_MHz": 3.75}, "Nb1": {"Vzz_1e21_V_per_m2": -12.9, "asymmetry": 0.61, "isotope": "93Nb", "quadrupole_coupling_size_MHz": 99.9, "highest_NQR_line_MHz": 16.1}, "Nb2": {"Vzz_1e21_V_per_m2": 0.31, "asymmetry": 0.0, "isotope": "93Nb", "quadrupole_coupling_size_MHz": 2.41, "highest_NQR_line_MHz": 0.402}, "O1": {"Vzz_1e21_V_per_m2": -2.28, "asymmetry": 0.0, "isotope": "17O", "quadrupole_coupling_size_MHz": 1.41, "highest_NQR_line_MHz": 0.423}, "O2": {"Vzz_1e21_V_per_m2": -0.97, "asymmetry": 0.9, "isotope": "17O", "quadrupole_coupling_size_MHz": 0.601, "highest_NQR_line_MHz": 0.162}, "F": {"Vzz_1e21_V_per_m2": 8.28, "asymmetry": 0.0}}}, "structure": {"cell": {"a": 4.168, "c": 8.497}, "sites": [["In", "1a", 0, 0, 0], ["Nb", "2e", 0, 0.5, 0.5], ["Nb", "2h", 0.5, 0.5, 0.2632], ["O", "1b", 0, 0, 0.5], ["O", "4i", 0, 0.5, 0.2534], ["F", "1c", 0.5, 0.5, 0]], "relaxed_in": "r²SCAN", "starting_structure": "a calculated one, made by putting other elements into a structure from the Materials Project or the Crystallography Open Database and relaxing it with the learned potential PET-OMat"}, "ground_state": {"method": "r²SCAN", "program": "dft", "energy_above_hull_meV_per_atom": 74, "magnetic_order": "none"}, "notes_on_the_results": {"notes": ["By Löwdin's projections, In's p orbital along the axis of Vzz holds 0.22 electrons, and the two across it 0.22 each on average. These counts move charge from anions to cations, so they compare only between sites with like neighbours, and to about 0.03 electron. In our tests an imbalance of under 0.2 electron followed the gradient poorly.", "At Nb1, Nb2, O1, O2 and F, a coarser mesh of k-points may change the gradient by up to a quarter, or by 0.04 × 10²¹ V/m² where it is small.", "Where the asymmetry is near 1, Vzz's sign and axis say little."]}, "run_times": {"this_property": ["r²SCAN single point with electric field gradients (11 atoms, 1,210 k-points): 7 s on 16 vCPUs (AMD EPYC).", "r²SCAN single point with electric field gradients (11 atoms, 576 k-points): 15 s on 4 vCPUs (AMD EPYC).", "r²SCAN single point (11 atoms, 576 k-points): 19 s on 4 vCPUs (AMD EPYC).", "Together these used 4.1 vCPU-minutes."]}}